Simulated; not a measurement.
{"formula": "CsKTlBi", "space_group": "F-43m", "property": "effective masses", "method": {"name": "r²SCAN+rVV10 without spin–orbit coupling or phonons, as the bare bands' conductivity masses, averaged over each edge's carriers at 300 K", "program": "The DFT code and BoltzTraP2 26.3.1", "known_error": "In our tests on two lead chalcogenides, of whose gaps spin–orbit coupling takes much, masses without it were about four times the measured ones or more."}, "notes": ["The distance to the next band is the least at one k-point, among the states within 0.1 eV of the edge.", "Coordinates of k are in the reciprocal axes of the conventional cell.", "The remaining notes are on the crystal's structure and ground state.", "Without spin–orbit coupling, the gap in r²SCAN+rVV10 of a compound of Pb, Bi or Po can be far wider than the real one, as it is in PbTe and Bi₂Te₃.", "With spin–orbit coupling a gap in r²SCAN+rVV10 is usually too narrow, so it needn't be nearer the real one than the gap without."], "caution": "Some of these results are doubtful; see the notes after them.", "structure": {"cell": {"a": 8.475}, "sites": [["Cs", "4a", 0, 0, 0], ["K", "4c", 0.25, 0.25, 0.25], ["Tl", "4d", 0.75, 0.75, 0.75], ["Bi", "4b", 0.5, 0.5, 0.5]], "relaxed_in": "r²SCAN+rVV10", "starting_structure": "a calculated one from the Alexandria database"}, "values": {"electron_mass_mₑ": 0.28, "electron_density_of_states_mass_mₑ": 0.97, "effective_density_of_conduction_states_at_300_K_per_cm3": 2.4e+19, "conduction_bottom_at": "near k = (0.5, 0, 0)", "distance_to_the_next_conduction_band_eV": 1.07, "hole_mass_mₑ": 0.36, "hole_density_of_states_mass_mₑ": 1.1, "effective_density_of_valence_states_at_300_K_per_cm3": 3e+19, "valence_top_at": "W", "distance_to_the_next_valence_band_eV": 1.6}, "ground_state": {"method": "r²SCAN+rVV10", "program": "dft", "energy_above_hull_meV_per_atom": 48, "magnetic_order": "none"}, "notes_on_the_results": {"notes": ["Spin–orbit coupling, which is left out, takes much of HSE06's gap, so the real masses may be far from these, and even several times lighter.", "With spin–orbit coupling HSE06 leaves little or no gap, so the real crystal may be a semimetal without these band edges.", "The remaining notes are on the crystal's structure and ground state.", "Spin–orbit coupling takes the ground state's density of states at the Fermi level from 0.00 to 0.17 per eV per atom."]}, "run_times": {"this_property": ["r²SCAN+rVV10 single point with band energies, 4 runs (4 atoms, 6×6×6 k-mesh): from 11 s (bands at 20 k-points) to 21 s (bands at 108 k-points) on 4 vCPUs (Intel Xeon), summing to 65 s.", "r²SCAN+rVV10 single point with band energies, 2 runs (4 atoms, 6×6×6 k-mesh, bands at 320 k-points): 7 to 15 s each on 16 vCPUs (Intel Xeon).", "BoltzTraP2, band interpolation and Boltzmann transport (4 atoms, 2 bands, 453 irreducible k-points): 11 s on 4 vCPUs (AMD EPYC).", "Together these used 11 vCPU-minutes."]}}